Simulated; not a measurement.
{"formula": "PbBi2Se2S2", "space_group": "R-3m", "property": "refractive index and optical absorption", "method": {"name": "r²SCAN+rVV10 by independent particles, moved to HSE06's gap, without excitons, local fields, phonons or spin–orbit coupling", "program": "dft", "known_error": "In our test on PbTe, whose gap spin–orbit coupling nearly closes, this method falsely made it a solar cell of 28% efficiency."}, "notes": ["Local fields would lower the index and the absorption most for light polarised perpendicular to its layers. In our tests on four layered semiconductors, that index less the one within the layers was 0.2 to 0.6 too high, so a large birefringence may be half the real one, and a small one many times too small or of the wrong sign. If p, d or f levels of Pb and Bi form a band edge, spin–orbit coupling mixes them, which can brighten a weak or forbidden transition, though not one that parity forbids, and can shrink the spread between polarisations.", "The onsets share the error of HSE06's gap. In our tests on 56 compounds of Tl, Pb or Bi, HSE06 without spin–orbit coupling missed the measured gap by 0.5 eV on average, and was usually too wide.", "Coordinates of k are in the reciprocal axes of the conventional cell.", "The remaining notes are on the crystal's structure and ground state.", "The ground state's two gaps alone don't show whether spin–orbit coupling has inverted the bands.", "Without spin–orbit coupling, the gap in r²SCAN+rVV10 of a compound of Pb, Bi or Po can be far wider than the real one, as it is in PbTe and Bi₂Te₃.", "With spin–orbit coupling a gap in r²SCAN+rVV10 is usually too narrow, unless the bands are inverted, so it needn't be nearer the real one than the gap without."], "caution": "Some of these results are doubtful; see the notes after them.", "structure": {"cell": {"a": 4.122, "c": 39.239}, "sites": [["Pb", "3a", 0, 0, 0], ["Bi", "6c", 0, 0, 0.4243], ["Se", "6c", 0, 0, 0.1306], ["S", "6c", 0, 0, 0.2887]], "relaxed_in": "r²SCAN+rVV10", "starting_structure": "a guess, made by putting other elements into another crystal's structure, and relaxing or resizing it with learned potentials"}, "values": {"refractive_index_at_long_wavelengths": 3.79, "electronic_permittivity": 14.4, "refractive_index_at_589_nm": 4.85, "refractive_index_at_589_nm_by_polarisation": {"across c": 5.11, "along c": 4.3}, "birefringence_at_long_wavelengths": 0.145, "birefringence_at_589_nm": 0.807, "abbe_number": null, "onset_of_direct_absorption_at_1_per_μm_eV": 1.4, "onset_above_band_gap_eV": 0.54, "onset_of_direct_absorption_at_10_per_μm_eV": 1.97, "direct_absorption_at_589_nm_per_μm": 12, "efficiency_of_an_ideal_solar_cell_0.5_μm_thick_by_direct_absorption_percent": 19.4}, "ground_state": {"method": "r²SCAN+rVV10", "program": "dft", "energy_above_hull_meV_per_atom": 1, "magnetic_order": "none"}, "notes_on_the_results": {"notes": ["Spin–orbit coupling takes much of HSE06's gap, so this spectrum, which lacks it, may be far from the real one.", "Every transition is moved up by 0.22 eV, which makes the least direct gap 0.87 eV, as in HSE06. That is also its band gap.", "The transition across r²SCAN+rVV10's least direct gap, at the zone-boundary point k = (0, 0, 1.5), is weak: its Kane energy 2|p|²/m is 0.53 eV, as a mean over polarisations (0.00 across c and 1.6 along c). The first transition at that point whose mean Kane energy is 1 eV or more lies 1.28 eV higher.", "Direct absorption that is under 1 per μm, but can still matter in a thick piece, begins at the least direct gap of 0.87 eV.", "Some polarisation reaches 1 per μm at 1.23 eV, and at 1.43 eV all of them do, a spread of 0.20 eV. By axis, it is first reached at 1.43 eV across c and 1.23 eV along c.", "Up to 8 eV, the mean ε₂, smoothed by 0.1 eV, has a peak of 36 at 3.1 eV.", "Light of 589 nm lies above the direct gap, so the index there is the real part of a complex one, which we haven't tested and which can change fast with the wavelength. The mean index rises by 0.5202 from 656 to 486 nm, for an Abbe number of 7.4, which doesn't count, since the crystal absorbs at or near those wavelengths.", "Sunlight (AM1.5G) offers 52.1 mA/cm² above the band gap of 0.87 eV, of which a film 500 nm thick on a mirror, with no reflection at its front, absorbs 36.8. With only the radiative loss of a perfect absorber with that gap, a film's efficiency would be 19.4%.", "Spin–orbit coupling, which is left out, narrows the least direct gap by 0.65 eV, and may move the onsets by as much. A solar cell's efficiency could be far from this one.", "Spin–orbit coupling may invert these bands, which would make this spectrum's edge false."]}, "run_times": {"this_property": ["HSE06 single point with band energies (7 atoms, 100 k-points, bands at 3 k-points): 27 s on 16 vCPUs (AMD EPYC).", "r²SCAN+rVV10 single point with independent-particle optics (7 atoms, 100 k-points, 79 bands, k·p interpolation between the k-points): 18 s on 4 vCPUs (AMD EPYC).", "r²SCAN+rVV10 single point with independent-particle optics (7 atoms, 100 k-points, 1 k-point for the optics, 12 empty bands): 12 s on 4 vCPUs (AMD EPYC).", "Together these used 9.2 vCPU-minutes."]}}